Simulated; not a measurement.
{"formula": "InGeTe3", "space_group": "P-31m", "property": "Bader charges", "method": {"name": "r²SCAN+rVV10, with Bader's analysis of the density", "program": "our DFT code", "known_error": "In our tests on over 100 crystals, our DFT code's and VASP's mean charges of an element differed by 0.01 e in the median, and by about 0.3 e at most, in perchlorates, where our DFT code's match a calculation with all the electrons."}, "notes": ["A Bader charge is not an oxidation state: in a salt it's usually smaller, and in an alloy it also counts how the atoms share the space.", "Our own script averages the atoms' charges, and gives any maximum of the density on a bond between two like atoms of a non-metal or metalloid to those atoms.", "The values leave out spin–orbit coupling.", "The remaining notes are on the crystal's structure and ground state.", "Without spin–orbit coupling, a narrow gap in r²SCAN+rVV10 of a compound of Sb, Te, Hg or Tl can be too wide as well as too narrow.", "With spin–orbit coupling a gap in r²SCAN+rVV10 is usually too narrow, so it needn't be nearer the real one than the gap without."], "structure": {"cell": {"a": 7.145, "c": 7.215}, "sites": [["In", "2c", "1/3", "2/3", 0], ["Ge", "2e", 0, 0, 0.1667], ["Te", "6k", 0.3468, 0, 0.2639]], "relaxed_in": "r²SCAN+rVV10", "starting_structure": "a calculated one, made by putting other elements into a structure from the Materials Project or the Crystallography Open Database and relaxing it with the learned potential PET-OMat"}, "values": {"mean_charges_e": {"In": 0.89, "Ge": 0.32, "Te": -0.41}, "mean_basin_volumes_Å3": {"In": 20.3, "Ge": 19.8, "Te": 39.8}}, "ground_state": {"method": "r²SCAN+rVV10", "program": "our DFT code", "energy_above_hull_meV_per_atom": 0, "magnetic_order": "none"}, "run_times": {"this_property": ["Our DFT code, r²SCAN+rVV10 single point with Bader charges (10 atoms, 150 k-points): 33 s on 4 vCPUs (Intel Xeon)."]}}